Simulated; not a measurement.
{"formula": "CoPd2Ag", "space_group": "R-3m", "property": "plasma frequency and Fermi velocity", "method": {"name": "r²SCAN", "program": "The DFT code and BoltzTraP2 26.3.1", "known_error": "In our tests on 28 metals, its plasma frequencies missed the measured ones by 13% in the median and were mostly too high, most of all in the magnets Fe and FeSn, at 1.7 and 2.6 times the measured."}, "notes": ["BoltzTraP2 interpolated the bands from 338 irreducible k-points. The sums over the Fermi surface are at 300 K, without spin–orbit coupling. The plasma frequency is Drude's, unscreened. All electrons are taken to have one mean free path λ, which isn't calculated. Correlations that make electrons heavier are left out.", "These are the figures of the magnetic order that is given, and can change much with that order.", "The remaining notes are on the crystal's structure and ground state.", "r²SCAN puts the magnetic metals Cr, Fe and Co too low in energy beside many of their compounds, so one that has been made can seem unstable, most of all where that element is among its competing phases.", "r²SCAN can give a metal moments that are too large, or that the real one lacks, and can choose the wrong order."], "structure": {"cell": {"a": 2.756, "c": 26.736}, "sites": [["Co", "3a", 0, 0, 0], ["Pd", "6c", 0, 0, 0.2562], ["Ag", "3b", 0, 0, 0.5]], "relaxed_in": "r²SCAN", "starting_structure": "a calculated one from the Alexandria database"}, "values": {"plasma_frequency_eV": 6.36, "rms_fermi_velocity_1e5_m_per_s": 5.35, "resistivity_times_mean_free_path_1e-16_ohm_m2": 8.08, "lowest_plasma_frequency_eV": 5.52, "highest_plasma_frequency_eV": 6.75, "resistivity_times_mean_free_path_along_best_axis_1e-16_ohm_m2": 6.68, "resistivity_times_mean_free_path_along_worst_axis_1e-16_ohm_m2": 13.9, "spin_polarisation_of_current_percent": 29}, "ground_state": {"method": "r²SCAN", "program": "dft", "energy_above_hull_meV_per_atom": 78, "magnetic_order": "ferromagnetic"}, "notes_on_the_results": {"notes": ["The plasma frequency is 6.75 eV in the ab plane and 5.52 along c, with a root mean square of 6.36.", "The resistivity times λ is 6.68 × 10⁻¹⁶ Ω m² in the ab plane and 13.9 along c, with a harmonic mean of 8.08.", "The mean plasma frequency is 5.10 eV for the majority spin and 3.80 eV for the minority spin, which add in squares. In these sums the two spins have 0.13 and 0.66 states per eV and atom, with root-mean-square velocities of 10.4 and 3.51 × 10⁵ m/s. With one relaxation time, the current's spin polarisation is 29%, in favour of the majority spin."]}, "run_times": {"this_property": ["r²SCAN single point with band energies, 3 runs (4 atoms, 6,272 k-points, spin-polarised): from 31 s (bands at 338 k-points) to 60 s (bands at 140 k-points) on 16 vCPUs (Intel Xeon), summing to 2.0 min.", "BoltzTraP2, band interpolation and Boltzmann transport, 2 runs (4 atoms, 13 bands): 30 s (338 irreducible k-points) and 32 s (140 irreducible k-points) on 4 vCPUs (AMD EPYC).", "Together these used 37 vCPU-minutes."]}}